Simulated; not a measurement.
{"formula": "C16H32Co3N6O16S2", "space_group": "P-1", "property": "electric field gradients and quadrupole couplings", "method": {"name": "r²SCAN+rVV10", "program": "dft", "known_error": "In our tests on 74 crystals, none a known magnet or with a U, 83 quadrupole couplings lay typically 10% from the measured ones, but small ones can be far off, and in four salts with nearly degenerate d orbitals Fe's Mössbauer splittings were mostly 1.6 to 3 times too large."}, "notes": ["The gradients are for atoms at rest. Vzz is the tensor's principal value of largest size. A coupling is the size of eQVzz/h, for the isotope's tabulated quadrupole moment Q (Stone, IAEA, INDC(NDS)-0833, 2021). A site's number counts its element's sites in the structure's order.", "The gradients are those of the magnetic state, whose order, uneven filling of the orbitals or slight distortion can give a site a gradient or an asymmetry that the structure's symmetry forbids. Where it makes a site's atoms differ, the largest is given. An NQR line leaves out the hyperfine field of that order, which would split it.", "Our tests had no ²H, and no ¹⁴N in a molecule. Where water or a CH₃, NH₃ or NH₄ group turns, a measured coupling is an average, and can be far smaller.", "The remaining notes are on the crystal's structure and ground state.", "Without a U, the gap in r²SCAN+rVV10 of a compound with moments on an open d shell can be several times too narrow.", "r²SCAN+rVV10 can choose the wrong magnetic order, or give one to a crystal that really has none."], "caution": "Some of these results are doubtful; see the notes after them.", "values": {"sites": {"N1": {"Vzz_1e21_V_per_m2": -2.68, "asymmetry": 0.84, "isotope": "14N", "quadrupole_coupling_size_MHz": 1.33, "highest_NQR_line_MHz": 1.27}, "N2": {"Vzz_1e21_V_per_m2": -8.4, "asymmetry": 0.01, "isotope": "14N", "quadrupole_coupling_size_MHz": 4.15, "highest_NQR_line_MHz": 3.13}, "N3": {"Vzz_1e21_V_per_m2": -6.27, "asymmetry": 0.39, "isotope": "14N", "quadrupole_coupling_size_MHz": 3.1, "highest_NQR_line_MHz": 2.63}, "H1": {"Vzz_1e21_V_per_m2": 2.7, "asymmetry": 0.06, "isotope": "2H", "quadrupole_coupling_size_MHz": 0.187, "highest_NQR_line_MHz": 0.143}, "H2": {"Vzz_1e21_V_per_m2": 2.72, "asymmetry": 0.05, "isotope": "2H", "quadrupole_coupling_size_MHz": 0.188, "highest_NQR_line_MHz": 0.144}, "H3": {"Vzz_1e21_V_per_m2": 2.7, "asymmetry": 0.07, "isotope": "2H", "quadrupole_coupling_size_MHz": 0.186, "highest_NQR_line_MHz": 0.143}, "H4": {"Vzz_1e21_V_per_m2": 2.79, "asymmetry": 0.07, "isotope": "2H", "quadrupole_coupling_size_MHz": 0.193, "highest_NQR_line_MHz": 0.148}, "H5": {"Vzz_1e21_V_per_m2": 2.61, "asymmetry": 0.08, "isotope": "2H", "quadrupole_coupling_size_MHz": 0.18, "highest_NQR_line_MHz": 0.139}, "H6": {"Vzz_1e21_V_per_m2": 2.71, "asymmetry": 0.03, "isotope": "2H", "quadrupole_coupling_size_MHz": 0.187, "highest_NQR_line_MHz": 0.142}, "H7": {"Vzz_1e21_V_per_m2": 2.24, "asymmetry": 0.03, "isotope": "2H", "quadrupole_coupling_size_MHz": 0.155, "highest_NQR_line_MHz": 0.117}, "H8": {"Vzz_1e21_V_per_m2": 3.52, "asymmetry": 0.1, "isotope": "2H", "quadrupole_coupling_size_MHz": 0.243, "highest_NQR_line_MHz": 0.188}, "H9": {"Vzz_1e21_V_per_m2": 3.12, "asymmetry": 0.12, "isotope": "2H", "quadrupole_coupling_size_MHz": 0.215, "highest_NQR_line_MHz": 0.168}, "H10": {"Vzz_1e21_V_per_m2": 2.65, "asymmetry": 0.06, "isotope": "2H", "quadrupole_coupling_size_MHz": 0.183, "highest_NQR_line_MHz": 0.14}, "H11": {"Vzz_1e21_V_per_m2": 2.52, "asymmetry": 0.07, "isotope": "2H", "quadrupole_coupling_size_MHz": 0.174, "highest_NQR_line_MHz": 0.134}, "H12": {"Vzz_1e21_V_per_m2": 2.62, "asymmetry": 0.06, "isotope": "2H", "quadrupole_coupling_size_MHz": 0.181, "highest_NQR_line_MHz": 0.139}, "H13": {"Vzz_1e21_V_per_m2": 2.55, "asymmetry": 0.05, "isotope": "2H", "quadrupole_coupling_size_MHz": 0.176, "highest_NQR_line_MHz": 0.134}, "H14": {"Vzz_1e21_V_per_m2": 2.74, "asymmetry": 0.05, "isotope": "2H", "quadrupole_coupling_size_MHz": 0.189, "highest_NQR_line_MHz": 0.145}, "H15": {"Vzz_1e21_V_per_m2": 2.6, "asymmetry": 0.06, "isotope": "2H", "quadrupole_coupling_size_MHz": 0.18, "highest_NQR_line_MHz": 0.137}, "H16": {"Vzz_1e21_V_per_m2": 2.67, "asymmetry": 0.05, "isotope": "2H", "quadrupole_coupling_size_MHz": 0.184, "highest_NQR_line_MHz": 0.14}, "Co1": {"Vzz_1e21_V_per_m2": -14.2, "asymmetry": 0.43, "Vzz_axis": "at 23° to its shortest bond (to N)", "isotope": "59Co", "quadrupole_coupling_size_MHz": 145, "highest_NQR_line_MHz": 30.4}, "Co2": {"Vzz_1e21_V_per_m2": -10.3, "asymmetry": 0.49, "Vzz_axis": "at 84° to its shortest bond (to O)", "isotope": "59Co", "quadrupole_coupling_size_MHz": 105, "highest_NQR_line_MHz": 21.9}, "C1": {"Vzz_1e21_V_per_m2": 3.52, "asymmetry": 0.16}, "C2": {"Vzz_1e21_V_per_m2": 3.67, "asymmetry": 0.22}, "C3": {"Vzz_1e21_V_per_m2": 2.67, "asymmetry": 0.61}, "C4": {"Vzz_1e21_V_per_m2": 2.43, "asymmetry": 0.52}, "C5": {"Vzz_1e21_V_per_m2": 2.7, "asymmetry": 0.1}, "C6": {"Vzz_1e21_V_per_m2": 2.7, "asymmetry": 0.3}, "C7": {"Vzz_1e21_V_per_m2": 3.59, "asymmetry": 0.3}, "C8": {"Vzz_1e21_V_per_m2": 3.57, "asymmetry": 0.36}, "O1": {"Vzz_1e21_V_per_m2": 14.0, "asymmetry": 0.17, "isotope": "17O", "quadrupole_coupling_size_MHz": 8.65, "highest_NQR_line_MHz": 2.58}, "O2": {"Vzz_1e21_V_per_m2": 14.2, "asymmetry": 0.16, "isotope": "17O", "quadrupole_coupling_size_MHz": 8.79, "highest_NQR_line_MHz": 2.62}, "O3": {"Vzz_1e21_V_per_m2": 13.8, "asymmetry": 0.15, "isotope": "17O", "quadrupole_coupling_size_MHz": 8.57, "highest_NQR_line_MHz": 2.56}, "O4": {"Vzz_1e21_V_per_m2": 13.1, "asymmetry": 0.04, "isotope": "17O", "quadrupole_coupling_size_MHz": 8.12, "highest_NQR_line_MHz": 2.43}, "O5": {"Vzz_1e21_V_per_m2": -11.4, "asymmetry": 0.58, "isotope": "17O", "quadrupole_coupling_size_MHz": 7.04, "highest_NQR_line_MHz": 2.0}, "O6": {"Vzz_1e21_V_per_m2": -10.2, "asymmetry": 0.83, "isotope": "17O", "quadrupole_coupling_size_MHz": 6.31, "highest_NQR_line_MHz": 1.72}, "O7": {"Vzz_1e21_V_per_m2": -10.9, "asymmetry": 0.67, "isotope": "17O", "quadrupole_coupling_size_MHz": 6.76, "highest_NQR_line_MHz": 1.89}, "O8": {"Vzz_1e21_V_per_m2": -11.8, "asymmetry": 0.47, "isotope": "17O", "quadrupole_coupling_size_MHz": 7.28, "highest_NQR_line_MHz": 2.1}, "S": {"Vzz_1e21_V_per_m2": -1.2, "asymmetry": 0.99, "isotope": "33S", "quadrupole_coupling_size_MHz": 2.02, "highest_NQR_line_MHz": 1.16}}}, "structure": {"cell": {"a": 8.357, "b": 9.281, "c": 9.411, "alpha": 71.82, "beta": 64.48, "gamma": 89.43}, "sites": [["N", "2i", 0.0834, 0.7428, 0.6596], ["N", "2i", 0.2187, 0.883, 0.8303], ["N", "2i", 0.2313, 0.0929, 0.9948], ["H", "2i", -0.0127, 0.9462, 0.691], ["H", "2i", 0.0213, 0.2878, 0.3609], ["H", "2i", 0.0556, 0.5379, 0.845], ["H", "2i", 0.0846, 0.3312, 0.0836], ["H", "2i", 0.1487, 0.6624, 1.0082], ["H", "2i", 0.1475, 0.9631, 0.4852], ["H", "2i", 0.194, 0.7088, 0.5761], ["H", "2i", 0.2423, 0.2039, 0.9884], ["H", "2i", 0.2346, 0.0272, 0.1031], ["H", "2i", 0.2865, 0.0784, 0.6145], ["H", "2i", 0.318, 0.6786, 0.8059], ["H", "2i", 0.3583, 0.8377, 0.974], ["H", "2i", 0.3837, 0.9141, 0.5764], ["H", "2i", 0.3997, 0.1623, 0.7379], ["H", "2i", 0.4989, 0.8981, 0.7559], ["H", "2i", 0.5158, 0.1081, 0.8583], ["Co", "1a", 0, 0, 0], ["Co", "2i", 0.3085, 0.4828, 0.3298], ["C", "2i", 0.0509, 0.6581, 0.8341], ["C", "2i", 0.1124, 0.9115, 0.6175], ["C", "2i", 0.1902, 0.7145, 0.8743], ["C", "2i", 0.2621, 0.954, 0.6518], ["C", "2i", 0.3768, 0.9182, 0.853], ["C", "2i", 0.3928, 0.0796, 0.8526], ["C", "2i", 0.4356, 0.4319, 0.0152], ["C", "2i", 0.4586, 0.5705, 0.5158], ["O", "2i", 0.0487, 0.2003, 0.7972], ["O", "2i", 0.1059, 0.3095, 0.5084], ["O", "2i", 0.1093, 0.5944, 0.2797], ["O", "2i", 0.1769, 0.8439, 0.2903], ["O", "2i", 0.3155, 0.369, 0.1622], ["O", "2i", 0.3378, 0.6063, 0.4694], ["O", "2i", 0.461, 0.3958, 0.8895], ["O", "2i", 0.4848, 0.3611, 0.4163], ["S", "2i", 0.0358, 0.7332, 0.3145]], "relaxed_in": "r²SCAN+rVV10", "starting_structure": "a measured one from the Crystallography Open Database"}, "ground_state": {"method": "r²SCAN+rVV10", "program": "dft", "energy_above_hull_meV_per_atom": 156, "magnetic_order": "antiferromagnetic"}, "notes_on_the_results": {"notes": ["By Löwdin's projections, Co1's d orbitals hold 7.29 electrons, and dxy + dx²−y² − (dxz + dyz)/2 − dz² is −0.34, with z along the axis of Vzz; Co2's d orbitals hold 7.25 electrons, and dxy + dx²−y² − (dxz + dyz)/2 − dz² is −0.36, with z along the axis of Vzz. These counts move charge from anions to cations, so they compare only between sites with like neighbours, and to about 0.03 electron. A positive imbalance makes Vzz more positive, but uneven p orbitals, which aren't counted, often outweigh it.", "Where the asymmetry is near 1, Vzz's sign and axis say little."]}, "run_times": {"this_property": ["r²SCAN+rVV10 single point with electric field gradients (150 atoms, 32 k-points, spin-polarised): 18 min on 16 vCPUs (AMD EPYC).", "r²SCAN+rVV10 single point (150 atoms, 32 k-points, spin-polarised): 21 min on 16 vCPUs (AMD EPYC).", "Together these used 10 vCPU-hours."]}}